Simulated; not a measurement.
{"material": "amorphous Hf₈₀Al₁₅Zr₅ oxynitride with 27% N", "family": "amorphous high-κ oxides", "design": {"base": "Hf", "second": "Zr", "second_percent": 5, "third": "Al", "third_percent": 15, "fourth": null, "fourth_percent": 0, "nitrogen": 27}, "nominal_atomic_percent": {"Al": 5.56, "Hf": 29.67, "N": 16.99, "O": 45.92, "Zr": 1.85}, "method": "One cell of this glass, which learned potentials quenched from the melt and DFT then relaxed. One cell's values scatter about the glass's. Springs kept the hot anions from pairing. So fast a quench leaves more disorder than a real glass has, and the composition may really crystallise or unmix. VASP then calculated the cells in r²SCAN+rVV10 at one k-point, without spin. A cell counts as relaxed if no force is over 0.15 eV/Å. A learned potential proposes how the ions follow a strain or a field, and directions in which it slides are pinned. That can leave one cell's modulus a fifth too high. The moduli are Voigt's averages, an upper bound. Neighbours are counted within 1.32 times the cation's usual distance to its three nearest anions, and their means are over the cations. The mean bond length averages each kind of bond's median. The formation energy is from the elements' crystals and molecules, whose runs had their own cutoff and k-meshes, with no correction. The electrons' responses are plain r²SCAN's. The spectrum is of independent electrons on a finer mesh, with the empty bands raised by HSE06's shift. Tauc's line is fitted where α is 30,000 to 200,000 per cm, and no gap is given where it ends well below the cells' lowest transitions. The index is at 633 nm, from ε∞ in a finite field, with that spectrum's dispersion.", "check_against_measurements": {"summary": "Against measurements on dense films and bulk glasses of oxides and oxynitrides, this method's mean error, and its root-mean-square error in a change, were: density 1% low and 5% (45 cases); Young's modulus 18% low and 21% (29 cases); index 1% high and 3% (34 cases); dielectric constant κ 3% low and 37% (76 cases); Tauc gap 13% low and 23% (31 cases, and 1 with no value). Over amorphous materials of all sorts, they were 1% high and 2% for 50 bond lengths, and 1% high and 13% for 53 coordination numbers. No formation energy or thermal conductivity was compared.", "properties": {"density": {"bar": "met", "least_change_taken_as_resolved": "12%"}, "Young's modulus": {"bar": "missed, with an error in a change of 21% (23% among films), against a bar of 11% and 64% for predicting no change", "least_change_taken_as_resolved": "26%"}, "refractive index": {"bar": "missed, with an error in a change of 4.1% among films, against a bar of 3.5% and 19% for predicting no change", "least_change_taken_as_resolved": "7%"}, "dielectric constant κ": {"bar": "missed, with an error in a change of 37% (45% among films), against a bar of 15% and 90% for predicting no change", "least_change_taken_as_resolved": "57%"}, "Tauc gap": {"bar": "missed, with an error in a change of 23%, against a bar of 9% and 39% for predicting no change", "least_change_taken_as_resolved": "26%"}, "mean bond length": {"bar": "missed, with an error in a change of 2.7% among films, against a bar of 2% and 22% for predicting no change", "least_change_taken_as_resolved": "4%"}, "mean coordination number": {"bar": "missed, with an error in a change of 13% (15% among films), against a bar of 10% and 69% for predicting no change", "least_change_taken_as_resolved": "17%"}}}, "atoms_in_the_cell": {"Al": 5, "Hf": 30, "N": 17, "O": 46, "Zr": 2}, "density_g_per_cm3": 9.126, "youngs_modulus_gpa": 153.897, "mean_coordination": 6.081, "mean_bond_length_angstrom": 2.119, "formation_energy_ev_per_atom": -3.059, "static_dielectric_constant": 22.533, "refractive_index": 2.306, "tauc_gap_ev": 3.381, "bulk_modulus_gpa": 144.245, "shear_modulus_gpa": 58.198, "electronic_dielectric_constant": 5.053, "hse06_gap_between_levels_at_gamma_ev": 3.614, "failures": [], "structure_from_the_learned_potential": {"cubic_cell_side_angstrom": 10.675, "positions_angstrom": {"Al": [[8.914, 3.923, 1.814], [6.138, 0.55, 5.524], [8.764, 3.118, 7.992], [6.986, 7.975, 0.11], [4.548, 6.615, 4.189]], "Hf": [[4.301, 7.841, 7.18], [5.223, 1.919, 8.241], [6.618, 5.876, 2.031], [1.76, 6.939, 1.974], [8.838, 0.714, 6.41], [2.173, 5.185, 7.505], [3.886, 0.892, 3.145], [6.466, 0.74, 1.165], [4.159, 3.916, 2.492], [6.0, 4.904, 6.812], [4.135, 5.331, 10.112], [0.31, 5.148, 10.182], [8.478, 6.006, 8.555], [0.935, 1.545, 7.956], [3.104, 2.728, 5.725], [7.39, 7.979, 6.368], [4.193, 8.594, 0.542], [10.46, 8.061, 7.268], [3.144, 1.891, 10.476], [1.856, 9.919, 5.531], [7.31, 10.191, 8.779], [2.566, 9.91, 8.927], [6.751, 8.973, 3.229], [6.599, 3.418, 10.497], [9.433, 7.271, 2.96], [1.519, 10.204, 1.489], [9.922, 8.282, 10.662], [9.739, 1.348, 10.625], [1.129, 2.776, 2.304], [1.748, 6.524, 5.032]], "N": [[5.37, 4.687, 0.993], [8.732, 9.429, 7.189], [6.802, 0.845, 7.203], [10.621, 0.958, 1.849], [7.941, 7.701, 1.622], [3.365, 1.092, 8.482], [1.113, 1.6, 9.992], [5.036, 2.11, 1.844], [7.192, 3.997, 8.452], [10.423, 6.947, 9.124], [9.487, 1.468, 8.399], [8.079, 2.297, 1.228], [4.567, 3.327, 9.634], [2.754, 2.865, 3.738], [6.493, 1.302, 9.848], [3.328, 10.414, 0.168], [9.063, 6.655, 6.704]], "O": [[0.589, 8.299, 5.321], [8.125, 7.893, 9.52], [7.971, 4.94, 0.542], [4.532, 1.131, 5.054], [8.2, 7.943, 4.356], [0.974, 9.255, 10.364], [10.629, 6.463, 1.007], [9.367, 2.937, 6.296], [5.6, 6.96, 0.072], [10.471, 3.721, 0.923], [6.703, 6.547, 7.823], [7.582, 1.233, 4.732], [0.543, 5.182, 6.015], [6.0, 8.921, 7.722], [0.097, 8.611, 2.108], [9.823, 4.338, 8.784], [9.911, 3.188, 3.433], [6.165, 9.515, 0.046], [5.574, 6.782, 5.721], [2.767, 8.609, 2.04], [0.402, 6.166, 3.533], [4.887, 3.195, 6.651], [7.484, 4.641, 5.583], [1.794, 1.185, 5.998], [1.804, 3.239, 7.314], [1.896, 7.156, 7.178], [5.434, 5.071, 3.615], [3.301, 9.557, 6.91], [0.858, 10.053, 7.624], [2.117, 4.92, 9.493], [10.088, 0.32, 4.846], [2.545, 3.854, 1.166], [6.291, 9.493, 5.102], [2.987, 6.007, 3.292], [3.004, 6.69, 0.481], [3.411, 7.771, 5.1], [2.26, 10.399, 3.646], [7.851, 10.445, 2.417], [8.951, 10.179, 10.36], [3.758, 8.308, 9.193], [5.208, 10.132, 2.46], [5.437, 7.467, 2.818], [2.426, 1.352, 1.729], [8.499, 5.308, 3.037], [4.178, 5.817, 8.047], [3.142, 4.982, 5.732]], "Zr": [[9.402, 4.598, 5.153], [9.129, 1.138, 3.297]]}}, "structure_relaxed_by_dft": {"cubic_cell_side_angstrom": 10.654, "positions_angstrom": {"Al": [[8.825, 3.916, 1.795], [6.103, 0.553, 5.483], [8.766, 3.098, 7.977], [6.989, 7.988, 0.088], [4.553, 6.692, 4.195]], "Hf": [[4.41, 7.824, 7.23], [5.241, 1.896, 8.2], [6.58, 5.876, 1.98], [1.763, 6.68, 1.944], [8.801, 0.738, 6.357], [2.177, 5.13, 7.489], [3.841, 0.982, 3.036], [6.404, 0.739, 1.144], [3.994, 4.122, 2.512], [5.989, 4.877, 6.78], [4.198, 5.421, 9.995], [0.353, 5.064, 10.199], [8.481, 5.981, 8.554], [0.975, 1.475, 7.939], [3.117, 2.693, 5.684], [7.436, 7.966, 6.334], [4.214, 8.523, 0.729], [10.494, 8.052, 7.279], [3.196, 1.804, 10.433], [2.037, 9.809, 5.518], [7.377, 10.181, 8.763], [2.614, 9.76, 8.973], [6.738, 8.962, 3.202], [6.524, 3.384, 10.503], [9.412, 7.244, 2.926], [1.493, 10.136, 1.572], [9.915, 8.287, 10.649], [9.761, 1.427, 10.612], [1.025, 2.815, 2.352], [1.758, 6.517, 5.052]], "N": [[5.267, 4.679, 0.998], [8.767, 9.409, 7.155], [6.797, 0.837, 7.161], [10.559, 0.946, 1.817], [7.896, 7.691, 1.624], [3.403, 0.988, 8.52], [1.13, 1.773, 9.95], [4.906, 2.134, 1.645], [7.174, 3.966, 8.426], [10.439, 6.887, 9.131], [9.487, 1.425, 8.345], [7.973, 2.296, 1.283], [4.526, 3.334, 9.581], [2.749, 2.858, 3.697], [6.485, 1.285, 9.802], [3.294, 10.307, 0.28], [9.089, 6.627, 6.683]], "O": [[0.644, 8.305, 5.324], [8.133, 7.882, 9.487], [7.879, 4.916, 0.525], [4.502, 1.111, 4.975], [8.172, 7.902, 4.333], [0.971, 9.263, 10.337], [10.558, 6.384, 1.025], [9.329, 2.966, 6.27], [5.66, 6.91, 0.091], [10.314, 3.596, 0.848], [6.707, 6.522, 7.795], [7.508, 1.278, 4.678], [0.588, 5.144, 6.028], [6.072, 8.904, 7.732], [10.651, 8.61, 2.052], [9.827, 4.305, 8.779], [9.88, 3.201, 3.42], [6.142, 9.497, 0.075], [5.583, 6.81, 5.692], [2.642, 8.443, 2.09], [0.398, 6.148, 3.576], [4.904, 3.15, 6.596], [7.456, 4.668, 5.526], [1.875, 1.102, 5.976], [1.852, 3.174, 7.298], [1.911, 7.12, 7.184], [5.401, 5.119, 3.591], [3.404, 9.513, 6.981], [0.951, 9.971, 7.625], [2.185, 4.944, 9.497], [10.007, 0.356, 4.79], [2.096, 4.411, 1.504], [6.309, 9.479, 5.088], [3.037, 5.998, 3.378], [3.13, 6.667, 0.523], [3.399, 7.84, 5.103], [2.278, 10.38, 3.588], [7.806, 10.416, 2.383], [8.966, 10.176, 10.319], [3.847, 8.2, 9.247], [5.175, 10.13, 2.465], [5.351, 7.504, 2.744], [2.329, 1.439, 1.67], [8.462, 5.292, 2.995], [4.221, 5.774, 7.949], [3.167, 4.961, 5.725]], "Zr": [[9.376, 4.646, 5.156], [9.037, 1.153, 3.25]]}}, "run_times": ["melt and quench on the learned potential PET-MAD-S 1.6 (with VASP's single points, to correct its pressure), 6 runs (97 to 105 atoms): 4,575 to 6,241 s each on 4 vCPUs (AMD EPYC, Intel Xeon).", "r²SCAN+rVV10 relaxation in VASP, 6 runs (97 to 105 atoms): 394 to 1,379 s each on 16 vCPUs (AMD EPYC).", "r²SCAN response to a field in VASP, 4 runs (100 to 105 atoms): 947 to 1,639 s each on 16 vCPUs (AMD EPYC, Intel Xeon).", "r²SCAN+rVV10 force constants in VASP, 4 runs (100 to 105 atoms): 571 to 1,027 s each on 16 vCPUs (AMD EPYC, Intel Xeon).", "r²SCAN+rVV10 elastic constants in VASP, 6 runs (97 to 105 atoms): 842 to 1,601 s each on 16 vCPUs (AMD EPYC, Intel Xeon).", "HSE06 levels in VASP, 4 runs (100 to 105 atoms): 171 to 291 s each on 16 vCPUs (AMD EPYC, Intel Xeon).", "r²SCAN optical spectrum in VASP, 4 runs (100 to 105 atoms): 540 to 901 s each on 16 vCPUs (AMD EPYC)."]}